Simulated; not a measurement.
{"formula": "InCr5Se8", "space_group": "C2/m", "property": "magnetic ground state among collinear orders", "method": {"name": "r²SCAN", "program": "dft", "known_error": "On insulators without a U in our tests, it told rightly whether a magnet has a net moment or is an antiferromagnet in 124 of 135, missed measured ordered moments by 0.4 μB on average, and gave an order to 9 of 22 that really have none. Its competing phases and elements may have used any of our builds. Put on one zero, their energies agreed within 0.13 meV per atom in nine of ten, but about one magnetic run in fifty ended in another state."}, "notes": ["The moments are spins alone, and a site's is that within a sphere whose radius is about 0.4 of its atom's shortest bond.", "A label such as Cr1 counts that element's sites, in the structure's order."], "caution": "Some of these results are doubtful; see the notes after them.", "values": {"magnetic_order": "ferromagnetic", "kind_of_order_is_decided_in_this_method": true, "net_moment_μB_per_formula_unit": 15.0, "magnetisation_T": 0.58, "site_moments_μB": {"Cr1": 2.89, "Cr2": 2.95, "Cr3": 2.93, "Se1": -0.11, "Se2": -0.09, "Se3": -0.15, "Se4": -0.12}, "list_of_orders": [{"order": "parallel spins", "energy_meV_per_magnetic_atom": 0}, {"order": "spins opposed in all of the Cr2–Cr3 pairs at 3.15 Å, none of the Cr3–Cr3 pairs at 3.55 Å, none of the Cr1–Cr2 pairs at 3.57 Å, all of the Cr2–Cr2 pairs at 3.87 Å, all of the Cr1–Cr3 pairs at 4.62 Å and all of the Cr2–Cr3 pairs at 4.83 Å", "energy_meV_per_magnetic_atom": 7.9}, {"order": "spins opposed in none of the Cr2–Cr3 pairs at 3.15 Å, none of the Cr3–Cr3 pairs at 3.55 Å, none of the Cr1–Cr2 pairs at 3.57 Å, all of the Cr2–Cr2 pairs at 3.87 Å, none of the Cr1–Cr3 pairs at 4.62 Å and none of the Cr2–Cr3 pairs at 4.83 Å", "energy_meV_per_magnetic_atom": 10.5}]}, "structure": {"cell": {"a": 18.967, "b": 3.658, "c": 9.061, "beta": 105.39}, "sites": [["In", "2a", 0, 0, 0], ["Cr", "2d", 0, 0.5, 0.5], ["Cr", "4i", 0.1575, 0, 0.4731], ["Cr", "4i", 0.2044, 0, 0.8342], ["Se", "4i", 0.0762, 0, 0.6513], ["Se", "4i", 0.2622, 0, 0.3446], ["Se", "4i", 0.33, 0, 0.0104], ["Se", "4i", 0.4172, 0, 0.6797]], "relaxed_in": "r²SCAN", "starting_structure": "a calculated one from the Materials Project"}, "ground_state": {"method": "r²SCAN", "program": "dft", "energy_above_hull_meV_per_atom": 16}, "notes_on_the_results": {"notes": ["By their coarse meshes of k-points, the list's energies can be several meV off.", "This is the lowest state found from 28 collinear starts. The list's distances and energies, per Cr, are from rougher runs with fewer k-points, on the structure relaxed from parallel spins. With the two compared states relaxed and with the full k-points, the best other state lies 3.7 meV per Cr higher. The gap depends on the magnetic order: on the k-points of the final runs in r²SCAN, an order with opposed spins at +3.7 meV per Cr has a gap about 0.4 eV wider than the given order's. The list leaves out further states, from +12.4 up.", "Without a U, the gap in r²SCAN of a compound with moments on an open d shell can be several times too narrow."]}}